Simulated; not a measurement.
{"step": "Si–Si + H₂ → Si–H + H–Si", "site": "a vacancy of O", "place": "6.1 Å into the amorphous SiO₂ from interface 1, the Ga face, (0001), of GaN under SiO₂", "stack": "SiO₂ on the polar faces of GaN", "series": ["the reactions of one O vacancy (at O218, a vacancy of O) in a stack of SiO₂ on the polar faces of GaN, by the reagent", "the step Si–Si + H₂ → Si–H + H–Si, at the O vacancy of amorphous SiO₂ in a stack of SiO₂ on the polar faces of GaN, by its depth at interface 1, the Ga face, (0001), of GaN under SiO₂"], "model": "The clean cell has 266 atoms and is 11.5 × 11.5 Å in the plane. It repeats 12 Å of GaN and 13 Å of amorphous SiO₂, with no vacuum. In the plane the GaN has r²SCAN's lattice constant (a = 3.184 Å). The film is one small, fully bonded network of about 2.3 g/cm³, which stands in for the glass. Interface 1 has 12 Ga–O bonds to the film. Interface 2 has seven N–Si and four N–Ga bonds to the film, with four Ga atoms in the film beside it. Both faces' bonding was chosen by counting electrons, to fill every bond and to offset the crystal's polarisation. The cell has one threefold Ga atom and three threefold O atoms. The cell is one of 48 networks that were annealed by switching bonds under a model of springs, with six H atoms on chosen sorts of site. The learned potential PET-MAD relaxed the lowest, and r²SCAN chose among eight for a low energy, a clean gap, a small field in the channel and a usual density. The cell was aged until 47 anneals and pushes with PET-MAD proposed nothing that r²SCAN put 0.01 eV lower. r²SCAN then relaxed its atoms and its period. A real interface has many local structures, and this is only one.", "method": "Plane-wave PAW DFT in our DFT code, with waves that fade out about a cutoff of 510 eV and end at 561, the one k-point (¼, ¼, ¼) and 0.01 eV of Gaussian smearing. A model of springs sketched routes for this step, with its possible partners and the sides from which they meet. A learned potential followed those, and proposed 3 routes. The meta-GGA r²SCAN took a single point at each one's top, and relaxed the ends of the lowest 2, with all atoms free in a fixed lattice. It ran a climbing-image nudged elastic band of five inner images on 2 of them, and the one with about the lowest top is given, with a preference for the named bonds and for low ends. The screened hybrid HSE06 then relaxed that route's ends and band again. The values in the double range-separated hybrid HISS are single points on HSE06's structures. The values in r²SCAN+rVV10 and the GGA RPBE are single points on r²SCAN's structures. The periodic images of each stage's fitted dipole are removed by this study's own model of layered dielectrics. Every functional's start, top and end were solved with a search for lower electronic states. This is one step at one site of one model, and another mechanism can be lower. The energies have no vibrations, tunnelling or temperature.", "known_errors": "Against 10 measured activation energies of H₂'s reaction with dangling bonds and of the H's loss, with zero-point terms, HSE06 was 0.35 eV off on average (16% of their size). That missed our marks, but beat predicting no change between like cases. The others' mean misses were: HISS 0.36 eV (17%), r²SCAN 0.39 eV (18%). At the Si and Ge of a channel, its barriers counted from H₂ in the gas were on average 0.33 eV too low (21%), and its energies to free an H atom 0.48 eV too high (18%). Some of the measured barriers count from H₂ dissolved in the oxide, which could move that first error by 0.1 eV (6%) either way. Those are all in Si, SiGe, SiC or SiO₂, and no other material's, passivant's or step's energy was checked. In 162 cases drawn at random, a wider search from another seed found a top over 0.1 eV lower in r²SCAN for 11, by up to 1.05 eV (65% of its barrier). In 124 cases, VASP's r²SCAN barrier on the same structures differed by 0.01 eV on average (0.9%). A site alone was relaxed once from the clean stack's structure, with no search for lower forms. ", "notes": ["In HSE06 and r²SCAN an atom over 5 Å away moves by over 0.4 Å between the ends, so the energies may include a change in the stack itself.", "The two paths differ in whether Ga137–O151 changes, so some of the functionals' spread may come from that."], "conventions": "The reaction energy is the end's less the start's. Each is this route's own local minimum, with the reactants or the products side by side, and their lowest form can lie well under it. Atoms keep their numbers in the clean stack, but for added ones and the site's own H, which follow those, and z runs across the layers. Each near atom is given in one periodic image, so a bond may cross the cell's edge. An IAO charge is an atom's charge in our DFT code's intrinsic atomic orbitals.", "bonds_in_HSE06": {"broken": ["Ga137–O151", "Ga150–O153", "Si199–Si203", "H267–H268"], "formed": ["Ga144–O154", "Ga150–O243", "Si199–H268", "Si203–H267"]}, "barrier_eV": {"HSE06": 1.97, "HISS": 2.03, "r²SCAN": 1.99, "r²SCAN+rVV10": 2.01, "RPBE": 2.15}, "reverse_barrier_eV": {"HSE06": 3.85, "HISS": 4.06, "r²SCAN": 3.77, "r²SCAN+rVV10": 3.75, "RPBE": 3.83}, "reaction_energy_eV": {"HSE06": -1.88, "HISS": -2.03, "r²SCAN": -1.78, "r²SCAN+rVV10": -1.73, "RPBE": -1.68}, "eV over the neutral site alone and H₂ in the gas": {"start": {"HSE06": 0.13, "HISS": 0.09, "r²SCAN": 0.04, "r²SCAN+rVV10": -0.06, "RPBE": 0.35}, "top": {"HSE06": 2.09, "HISS": 2.11, "r²SCAN": 2.04, "r²SCAN+rVV10": 1.95, "RPBE": 2.5}, "end": {"HSE06": -1.75, "HISS": -1.95, "r²SCAN": -1.74, "r²SCAN+rVV10": -1.79, "RPBE": -1.33}}, "agreement_of_the_functionals": {"spread_of_the_barrier": "0.18 eV, or 9% of HSE06's barrier", "all_give_the_reaction_energy_one_sign": true}, "paths": {"HSE06": {"distance_along_it_angstrom": [0.0, 0.46, 2.17, 4.05, 5.8, 7.73, 9.51], "uncorrected_energy_eV": [0.0, 0.01, 0.3, 1.97, -1.44, -1.68, -1.88], "lengths_angstrom": {"Ga137–O151": [2.1, 2.1, 2.11, 2.12, 2.14, 2.27, 2.45], "Ga144–O154": [3.58, 3.58, 3.58, 3.5, 3.41, 2.46, 2.1], "Ga150–O153": [1.99, 1.99, 2.01, 2.02, 2.02, 2.15, 2.95], "Ga150–O243": [3.26, 3.26, 3.24, 3.23, 3.21, 3.03, 2.23], "Si199–Si203": [2.55, 2.54, 2.57, 3.03, 3.88, 4.23, 4.33], "Si199–H268": [3.03, 3.01, 2.66, 1.69, 1.46, 1.46, 1.46], "Si203–H267": [3.21, 3.18, 2.84, 2.11, 1.44, 1.46, 1.46], "H267–H268": [0.74, 0.74, 0.74, 0.97, 1.79, 2.01, 2.09]}}, "r²SCAN": {"distance_along_it_angstrom": [0.0, 1.22, 2.47, 3.8, 5.7, 7.37, 9.35], "uncorrected_energy_eV": [0.0, 0.12, 0.64, 1.99, -1.37, -1.56, -1.78], "lengths_angstrom": {"Ga144–O154": [3.58, 3.58, 3.56, 3.5, 3.39, 2.65, 2.1], "Ga150–O153": [2.0, 2.01, 2.02, 2.02, 2.02, 2.15, 2.97], "Ga150–O243": [3.26, 3.24, 3.24, 3.23, 3.22, 3.05, 2.23], "Si199–Si203": [2.55, 2.55, 2.61, 3.01, 3.92, 4.21, 4.33], "Si199–H268": [3.05, 2.83, 2.4, 1.69, 1.46, 1.46, 1.46], "Si203–H267": [3.25, 3.07, 2.65, 2.11, 1.44, 1.46, 1.46], "H267–H268": [0.74, 0.74, 0.74, 0.98, 1.82, 2.02, 2.12]}}}, "hydrogen's_vibrations_in_r²SCAN": {"moving_atoms_with_all_others_held": ["H267", "H268"], "harmonic_modes_per_cm": {"start": [134, 211, 314, 375, 384, 4414], "top": ["1147i", 627, 1120, 1165, 1815, 1922], "end": [824, 831, 850, 877, 2294, 2319], "H₂ in the gas": [4437]}, "zero_point_energy_to_add_eV": {"barrier": {"H": 0.051, "D": 0.036}, "top_over_H₂_in_the_gas": {"H": 0.14, "D": 0.1}, "reverse_barrier": {"H": -0.084, "D": -0.059}, "reaction_energy": {"H": 0.134, "D": 0.095}}}, "rates": {"about": "Estimates as (kT/h) exp(−barrier/kT), with any zero-point term above, and with no entropy or tunnelling. They are for atoms that already lie as at that end, so the supply of a reactant isn't in them. A barrier under 0.15 eV has none, nor has a path with no top between its ends, or an end that is held or that lies over a dip. The isotope ratio is from the harmonic partition functions of the modes above. An error of 0.1 eV is a factor of 18 at 125 °C, and of 6 at 400 °C.", "forward at 125 °C": {"log10_per_second": {"HSE06": -12.7, "HISS": -13.4, "r²SCAN": -12.9, "r²SCAN+rVV10": -13.2, "RPBE": -14.9}, "spread_in_decades": 2.2, "rate_over_that_with_D_for_every_moving_H": 1.6}, "forward at 400 °C": {"log10_per_second": {"HSE06": -2.0, "HISS": -2.4, "r²SCAN": -2.1, "r²SCAN+rVV10": -2.3, "RPBE": -3.3}, "spread_in_decades": 1.3, "rate_over_that_with_D_for_every_moving_H": 1.8}, "reverse at 125 °C": {"log10_per_second": {"HSE06": -34.8, "HISS": -37.4, "r²SCAN": -33.7, "r²SCAN+rVV10": -33.5, "RPBE": -34.5}, "spread_in_decades": 3.9, "rate_over_that_with_D_for_every_moving_H": 2.2}, "reverse at 400 °C": {"log10_per_second": {"HSE06": -15.0, "HISS": -16.6, "r²SCAN": -14.4, "r²SCAN+rVV10": -14.3, "RPBE": -14.9}, "spread_in_decades": 2.3, "rate_over_that_with_D_for_every_moving_H": 1.8}}, "electrons_in_HSE06": {"gap of GaN, eV": 3.21, "start": {"iao_charges": {"H267": 0.01, "H268": -0.01, "Si199": 1.38, "Si203": 1.4}, "localised orbitals over the valence edge of GaN": [{"eV": -0.07, "spin": "both", "filling": 1.0, "largest_shares": {"Si199": 0.24, "Si203": 0.23, "O210": 0.11, "O224": 0.08}}]}, "top": {"iao_charges": {"H267": 0.04, "H268": -0.07, "Si199": 1.59, "Si203": 1.24}, "localised orbitals over the valence edge of GaN": [{"eV": 1.91, "spin": "both", "filling": 1.0, "largest_shares": {"Si203": 0.25, "H268": 0.2, "H267": 0.18, "O224": 0.06}}]}, "end": {"iao_charges": {"H267": -0.19, "H268": -0.18, "Si199": 1.58, "Si203": 1.58}}}, "ends_in_HSE06": {"start": [{"atom": "H267", "bonds_angstrom": {"H268": 0.743}}, {"atom": "H268", "bonds_angstrom": {"H267": 0.743}}, {"atom": "Si199", "bonds_angstrom": {"O210": 1.627, "O258": 1.643, "O237": 1.657, "Si203": 2.548}, "bond_angles_degrees": [96.8, 103.7, 104.3, 110.8, 115.5, 124.7]}, {"atom": "Si203", "bonds_angstrom": {"O223": 1.617, "O224": 1.65, "O235": 1.654, "Si199": 2.548}, "bond_angles_degrees": [99.5, 102.8, 107.8, 107.8, 113.7, 124.2]}], "end": [{"atom": "H267", "bonds_angstrom": {"Si203": 1.461}}, {"atom": "H268", "bonds_angstrom": {"Si199": 1.462}}, {"atom": "Si199", "bonds_angstrom": {"H268": 1.462, "O210": 1.621, "O258": 1.624, "O237": 1.632}, "bond_angles_degrees": [107.0, 108.2, 108.6, 109.4, 109.5, 114.1]}, {"atom": "Si203", "bonds_angstrom": {"H267": 1.461, "O223": 1.631, "O224": 1.632, "O235": 1.64}, "bond_angles_degrees": [107.6, 108.0, 109.1, 109.6, 110.9, 111.5]}]}, "near_atoms_in_HSE06_angstrom": {"start": {"H268": [0.45, -0.44, -1.6], "H267": [0.8, -0.18, -2.21], "Si199": [1.13, 0.83, 1.07], "O258": [1.62, -0.7, 0.73], "O239": [-2.19, -0.21, -0.53], "O237": [-0.1, 0.61, 2.16], "Si203": [0.73, 2.64, -0.68], "O210": [2.42, 1.52, 1.77], "O221": [-1.95, 2.5, 0.71], "Si188": [-1.54, 0.75, 2.89], "Si200": [2.87, -1.72, 0.52], "O260": [-1.76, 0.18, -3.13], "O235": [-0.73, 2.93, -1.41], "O227": [2.75, -2.49, -0.87], "Si207": [-2.25, 2.91, -0.83], "O223": [1.74, 2.57, -1.94], "O226": [1.15, -3.17, -2.72], "O242": [-1.17, -2.39, -3.41], "O240": [-1.85, 2.33, 3.15], "O224": [1.12, 3.97, 0.21], "O215": [4.23, -0.83, 0.54], "Si187": [-1.87, 3.46, 2.02], "O259": [3.01, -1.2, -3.1], "Si198": [2.65, -2.64, -2.46], "Si183": [3.05, 2.78, 2.57], "O222": [-0.59, 4.44, 2.11], "O219": [3.39, 1.38, -3.54], "O212": [1.89, 3.89, 2.74], "Si193": [0.95, 4.66, 1.68], "Si178": [2.51, 2.73, -3.35], "H155": [1.82, 0.23, -5.07], "O154": [1.56, 3.05, -4.61], "O243": [-2.85, 4.47, -3.62], "O153": [-0.82, 5.13, -5.18], "Ga150": [-1.78, 4.24, -6.68], "O151": [5.03, -4.61, -5.17], "Ga144": [4.29, 2.68, -6.89], "Ga137": [3.91, -5.61, -6.63]}, "top, those over 0.1 Å from the start": {"H268": [0.0, 0.0, 0.0], "H267": [0.28, 0.9, -0.22], "Si199": [1.07, 0.59, 1.17], "O258": [1.72, -0.89, 1.02], "O237": [-0.1, 0.59, 2.29], "Si203": [0.71, 2.88, -0.78], "O210": [2.32, 1.49, 1.65], "O221": [-1.89, 2.56, 0.63], "Si200": [2.99, -1.78, 0.58], "O235": [-0.76, 3.22, -1.52], "Si207": [-2.23, 3.02, -0.9], "O223": [1.74, 2.89, -2.03], "O224": [1.1, 4.2, 0.16], "Si183": [3.01, 2.7, 2.49], "Si178": [2.55, 2.85, -3.41], "O154": [1.63, 3.13, -4.69]}, "end, those over 0.1 Å from the start": {"H268": [0.73, 0.22, 0.18], "H267": [1.15, 1.93, -0.94], "Si199": [1.29, 0.09, 1.52], "O258": [2.07, -1.32, 1.65], "O239": [-2.07, -0.21, -0.47], "O237": [0.06, 0.06, 2.59], "Si203": [0.87, 3.3, -1.36], "O210": [2.34, 1.31, 1.75], "O221": [-1.46, 2.56, 0.54], "Si188": [-1.39, 0.61, 3.02], "Si200": [3.23, -1.89, 0.68], "O260": [-1.65, 0.21, -3.11], "O235": [-0.72, 3.44, -1.77], "O227": [2.63, -2.21, -0.77], "Si207": [-2.04, 3.05, -0.9], "O223": [1.76, 3.6, -2.69], "O226": [1.16, -3.21, -2.56], "O242": [-1.14, -2.33, -3.22], "O240": [-1.38, 2.23, 3.05], "O224": [1.27, 4.32, -0.15], "O215": [4.36, -0.73, 0.59], "Si187": [-1.46, 3.4, 1.95], "Si198": [2.64, -2.57, -2.33], "Si183": [3.13, 2.54, 2.44], "O222": [-0.26, 4.46, 1.99], "O219": [3.19, 1.43, -3.22], "O212": [2.17, 3.83, 2.37], "Si193": [1.22, 4.72, 1.43], "Si178": [2.97, 2.98, -3.56], "H155": [1.75, 0.49, -5.12], "O154": [2.69, 3.24, -5.17], "O243": [-2.38, 4.51, -4.46], "O153": [-0.18, 5.81, -4.97], "Ga150": [-1.98, 4.16, -6.62], "O151": [5.06, -4.45, -5.04], "Ga144": [4.05, 2.7, -6.67], "Ga137": [3.8, -5.66, -6.76]}}, "other_routes_in_r²SCAN": ["Its top lies 0.06 eV over the given one's."], "run_times": ["r²SCAN relaxation in our DFT code (266 atoms): 59 s on 16 vCPUs (AMD EPYC).", "r²SCAN single point with a search for lower states in our DFT code, 5 runs (265 to 267 atoms): 203 to 449 s each on 16 vCPUs (AMD EPYC, Intel Xeon, Intel Xeon 6975P-C).", "sketches of the reaction's routes from a model of springs: 7 s on 2 vCPUs (AMD EPYC).", "searches for saddles and their ends with a learned potential, and not DFT (267 atoms): 169 s on one shared H100.", "r²SCAN single point in our DFT code, 3 runs (267 atoms): 61 to 96 s each on 16 vCPUs (AMD EPYC 9R45, Intel Xeon).", "r²SCAN relaxation of a reaction's end in our DFT code, 5 runs (265 to 267 atoms): 123 to 242 s each on 16 vCPUs (AMD EPYC, Intel Xeon, Intel Xeon 6975P-C).", "r²SCAN elastic band in our DFT code, 2 runs (267 atoms): 1,820 to 3,381 s each on 16 vCPUs (AMD EPYC 9755, Intel Xeon).", "HSE06 relaxation in our DFT code (266 atoms): 371 s on 16 vCPUs (AMD EPYC).", "HSE06 single point with a search for lower states in our DFT code, 2 runs (265 to 266 atoms): 38 to 41 s each on one H200.", "HSE06 relaxation of a reaction's end in our DFT code, 2 runs (267 atoms): 721 to 1,059 s each on 16 vCPUs (Intel Xeon).", "HSE06 elastic band in our DFT code (267 atoms): 4,372 s on 32 vCPUs (AMD EPYC).", "HSE06 single point with a search for lower states in our DFT code, 3 runs (267 atoms): 778 to 2,697 s each on 32 vCPUs (AMD EPYC, Intel Xeon).", "HSE06 relaxation of a reaction's end in our DFT code (265 atoms): 18 s on one H200.", "HISS single point with a search for lower states in our DFT code, 3 runs (267 atoms): 861 to 1,049 s each on 32 vCPUs (AMD EPYC).", "HISS single point with a search for lower states in our DFT code (266 atoms): 93 s on one H200.", "HISS single point with a search for lower states in our DFT code (265 atoms): 60 s on one H100.", "RPBE single point with a search for lower states in our DFT code, 5 runs (265 to 267 atoms): 155 to 242 s each on 16 vCPUs (AMD EPYC, AMD EPYC 9755, Intel Xeon 6975P-C).", "r²SCAN+rVV10 single point with a search for lower states in our DFT code, 5 runs (265 to 267 atoms): 204 to 295 s each on 16 vCPUs (AMD EPYC, Intel Xeon).", "r²SCAN displacements of hydrogen in our DFT code, 3 runs (267 atoms): 322 to 719 s each on 16 vCPUs (AMD EPYC, Intel Xeon)."]}